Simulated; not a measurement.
{"formula": "NbMoGe", "space_group": "Pnma", "property": "relaxed structure and formation energy", "method": {"name": "r²SCAN", "program": "dft", "known_error": "On alloys and other crystals with few anions or none in our tests, it missed measured formation enthalpies by 0.05 eV per atom and volumes by 1.5% on average. Its competing phases and elements may have used any of our builds. Put on one zero, their energies agreed within 0.13 meV per atom in nine of ten, but about one magnetic run in fifty ended in another state."}, "notes": ["A learned potential took the relaxation's first steps, and DFT finished it. No distortion of lower symmetry was looked for, except any that an order of spins or orbitals brings, so the crystal may be unstable against one.", "The hull is built from a list of measured and predicted phases of these elements, in the same method. Most of those were relaxed by a learned potential and then loosely by DFT, which in a few left the potential's cell as it was.", "In our tests the cohesive energies of 22 transition metals missed by 0.4 eV per atom on average, and a compound carries its elements' errors in proportion.", "The states at the Fermi level are averaged over about 0.1 eV.", "The formation energy is relative to bcc Nb, bcc Mo and diamond Ge.", "Our list of phases has no other structure of this formula, so none was compared."], "values": {"formation_energy_eV_per_atom": -0.317, "energy_above_hull_meV_per_atom": 59, "cohesive_energy_eV_per_atom": 5.63, "band_gap_eV": 0.0, "states_at_fermi_level_per_eV_per_atom": 0.67, "unenhanced_sommerfeld_coefficient_mJ_per_K2_per_mol_of_atoms": 1.58, "density_g_per_cm3": 8.96, "volume_Å3_per_atom": 16.15, "magnetic_order": "none", "dimensions_of_bonding": 3, "is_polar": false, "nearest_neighbours_Å": {"Mo–Ge": 2.53, "Nb–Ge": 2.67}, "neighbours": {"Nb": "5 Ge (2 at 2.67, 2 at 2.74 and 1 at 2.88 Å), 6 Mo (2 at 2.92, 2 at 3.10 and 2 at 3.37 Å) and 4 Nb (2 at 3.21 and 2 at 3.42 Å)", "Mo": "4 Ge (2 at 2.53, 1 at 2.56 and 1 at 2.71 Å), 2 Mo at 2.72 Å and 6 Nb (2 at 2.92, 2 at 3.10 and 2 at 3.37 Å)", "Ge": "4 Mo (2 at 2.53, 1 at 2.56 and 1 at 2.71 Å) and 5 Nb (2 at 2.67, 2 at 2.74 and 1 at 2.88 Å)"}, "shortest_distances_of_other_pairs_Å": {"Ge–Ge": 3.42}, "lowest_mixture_of_other_formulas": [{"formula": "Nb4MoGe3", "space_group": "I4/mcm", "share_of_atoms": 0.667, "formation_energy_eV_per_atom": -0.487, "structure_is_from": "Alexandria"}, {"formula": "Mo3Ge", "space_group": "Pm-3n", "share_of_atoms": 0.333, "formation_energy_eV_per_atom": -0.155, "structure_is_from": "the Materials Project"}], "energy_above_that_mixture_meV_per_atom": 59}, "structure": {"cell": {"a": 6.885, "b": 3.424, "c": 8.224}, "sites": [["Nb", "4c", 0.0437, 0.25, 0.1608], ["Mo", "4c", 0.1339, 0.25, 0.5631], ["Ge", "4c", 0.2525, 0.25, 0.8579]], "relaxed_in": "r²SCAN", "before_relaxation": {"source": "a calculated one from the Alexandria database", "space_group": "Pnma", "cell": {"a": 6.947, "b": 3.433, "c": 8.271}, "sites": [["Nb", "4c", 0.0423, 0.25, 0.16], ["Mo", "4c", 0.1331, 0.25, 0.5632], ["Ge", "4c", 0.2532, 0.25, 0.8572]]}}, "notes_on_the_results": {"notes": ["No lower state came from starting with parallel or opposed spins."]}, "run_times": {"relaxation_and_ground_state": ["The learned potential PET-MAD, first guess at the structure, which DFT may not use (12 atoms): 10 s on 4 vCPUs (AMD EPYC).", "r²SCAN single point, 9 runs (12 atoms): from 12 s (168 k-points, light settings) to 37 s (168 k-points, spin-polarised, light settings) on 4 vCPUs (Intel Xeon), summing to 3.3 min.", "r²SCAN single point, 4 runs: from 7 s (12 atoms, 168 k-points, spin-polarised, light settings) to 14 s (24 atoms, 96 k-points, spin-polarised, light settings) on 16 vCPUs, summing to 43 s.", "r²SCAN relaxation, 2 runs (12 atoms, 6 steps): 12 s (480 k-points) and 17 s (192 k-points) on 16 vCPUs.", "r²SCAN single point with band energies (12 atoms, 240 k-points, bands at 226 k-points): 10 s on 16 vCPUs (Intel Xeon).", "Together these used 36 vCPU-minutes."]}}